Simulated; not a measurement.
{"formula": "HfWCr", "space_group": "Imma", "property": "orbital make-up of the electronic states", "method": {"name": "r²SCAN, with Löwdin's projections of the states", "program": "our DFT code", "known_error": "In our tests on 61 crystals, our DFT code and VASP agreed within 0.05 eV on a centre and 1 point on a share nine times in ten, but another choice of orbitals often changes a share by 10 to 60% of itself, and typically moves a centre by 0.1 eV, or by 0.3 for an early metal's d and 0.7 for a metal's p."}, "notes": ["Our DFT code projects the states on free atoms' orbitals, made orthogonal by Löwdin's method, and our own script averages over energy, so counts and shares are approximate.", "A shell's centre is the mean energy of the middle 80% of its filled states, over all its element's atoms, and its marks are the means around their 10% and 90% points. Its count includes its share of the bonds, so a formally empty shell has one too.", "Energies are from the Fermi level, and states are counted down to −17 eV. A shell may have gaps between its marks, so its centre is a mean and needn't be a level. Weight in a distant band can pull a mark far out, and the centre too.", "Densities of states are of both spins, and are converged to about 5%, except beside narrow peaks and in dips. Those at the Fermi level are averaged over about 0.1 eV, so beside a steep edge they take in its tail.", "The rest of the states lies in shells that aren't named, such as most elements' outer s, or in no orbital, as between the atoms. Most metals' empty p shells aren't projected on, so their neighbours' counts and shares take in part of that weight.", "These states are calculated without spin–orbit coupling, which would split Hf 5d and W 5d.", "The remaining notes are on the crystal's structure and ground state.", "r²SCAN puts the magnetic metals Cr, Fe and Co too low in energy beside many of their compounds, so one that has been made can seem unstable, most of all where that element is among its competing phases.", "r²SCAN can give a metal moments that are too large, or that the real one lacks, and can choose the wrong order."], "values": {"filled_shells": {"Hf 5d": {"electrons_per_atom": 3.0, "centre_eV": -1.85, "lower_mark_eV": -4.1, "upper_mark_eV": -0.5}, "W 5d": {"electrons_per_atom": 5.0, "centre_eV": -2.37, "lower_mark_eV": -4.2, "upper_mark_eV": -0.9}, "Cr 3d": {"electrons_per_atom": 5.1, "centre_eV": -1.79, "lower_mark_eV": -3.7, "upper_mark_eV": -0.6}}, "states_at_the_fermi_level_per_eV_per_atom": 0.4, "mean_states_per_eV_per_atom_in_ranges_from_the_fermi_level": {"−1.5 to 0 eV": 1.22, "−0.3 to 0 eV": 0.41, "0 to 0.3 eV": 0.46, "0 to 1.5 eV": 0.97}, "shares_at_the_fermi_level_percent": {"Cr 3d": 43, "Hf 5d": 23, "W 5d": 22, "the rest": 12}, "states_at_the_fermi_level_per_eV_per_atom_of_its_element": {"Hf 5d": 0.28, "W 5d": 0.27, "Cr 3d": 0.51}}, "structure": {"cell": {"a": 5.148, "b": 5.28, "c": 7.318}, "sites": [["Hf", "4e", 0, 0.25, 0.6237], ["W", "4a", 0, 0, 0], ["Cr", "4c", 0.25, 0.25, 0.25]], "relaxed_in": "r²SCAN", "starting_structure": "a calculated one from the Alexandria database"}, "ground_state": {"method": "r²SCAN", "program": "our DFT code", "energy_above_hull_meV_per_atom": 63, "magnetic_order": "antiferromagnetic"}, "notes_on_the_results": {"notes": ["Within 1.5 eV of the Fermi level the density of states, per eV and atom and averaged over about 0.1 eV, is highest (1.66) at −0.75 eV. It stays above half of that from −2.48 to −0.43 eV, which reaches beyond those 1.5 eV. Within 1.5 eV of the Fermi level it is lowest (0.40) at −0.05 eV."]}, "run_times": {"this_property": ["Our DFT code, r²SCAN single point with density of states (6 atoms, 9×9×9 k-mesh, 16×16×16 k-mesh for the density of states, spin-polarised): 1.9 min on 16 vCPUs (AMD EPYC)."]}}